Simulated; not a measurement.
{"formula": "Cs2MgMnCl6", "space_group": "Fm-3m", "property": "band gap", "method": {"name": "HSE06, without phonons or spin–orbit coupling", "program": "dft"}, "notes": ["Whether the gap is direct is judged in the zone of the magnetic cell, which is twice as large as the crystal's primitive cell and folds its bands.", "Excitations within a partly filled d shell can absorb light far below this gap.", "The remaining notes are on the crystal's structure and ground state.", "r²SCAN+U+rVV10 can choose the wrong magnetic order, or give one to a crystal that really has none."], "values": {"band_gap_eV": 5.13, "gap_type": "direct", "least_direct_gap_eV": 5.13, "sizes_of_the_largest_moments_within_atomic_spheres_μB": {"Mn": 4.51}}, "structure": {"cell": {"a": 10.13}, "sites": [["Cs", "8c", 0.25, 0.25, 0.25], ["Mg", "4a", 0, 0, 0], ["Mn", "4b", 0.5, 0.5, 0.5], ["Cl", "24e", 0.2485, 0, 0]], "relaxed_in": "r²SCAN+U+rVV10 (U = 1.7 eV on Mn)", "starting_structure": "a calculated one from the Alexandria database"}, "ground_state": {"method": "r²SCAN+U+rVV10", "program": "dft", "energy_above_hull_meV_per_atom": 11, "band_gap_eV": 4.49, "magnetic_order": "antiferromagnetic"}, "notes_on_the_results": {"on_the_method": {"known_error": "We have no test on such salts of divalent manganese, and in our tests on ten ionic halides without moments, to which it gave 4 to 6 eV, HSE06 was 1.1 to 2.6 eV narrower than the measured band gap."}}, "run_times": {"this_property": ["HSE06 single point with band energies (20 atoms, 18 k-points, bands at 4 k-points, spin-polarised): 63 s on 16 vCPUs (Intel Xeon)."]}}